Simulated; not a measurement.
{"formula": "TiNbC", "space_group": "R-3m", "property": "relaxed structure and formation energy", "method": {"name": "r²SCAN", "program": "dft", "known_error": "On alloys and other crystals with few anions or none in our tests, it missed measured formation enthalpies by 0.05 eV per atom and volumes by 1.5% on average. Its competing phases and elements may have used any of our builds. Put on one zero, their energies agreed within 0.13 meV per atom in nine of ten, but about one magnetic run in fifty ended in another state."}, "notes": ["A learned potential took the relaxation's first steps, and DFT finished it. No distortion of lower symmetry was looked for, except any that an order of spins or orbitals brings, so the crystal may be unstable against one.", "The hull is built from a list of measured and predicted phases of these elements, in the same method. Most of those were relaxed by a learned potential and then loosely by DFT, which in a few left the potential's cell as it was.", "In our tests the cohesive energies of 22 transition metals missed by 0.4 eV per atom on average, and a compound carries its elements' errors in proportion.", "The states at the Fermi level are averaged over about 0.1 eV.", "The formation energy is relative to ω-Ti (lower in r²SCAN than its usual form), bcc Nb and graphite.", "Our list of phases has no other structure of this formula, so none was compared."], "structure": {"cell": {"a": 3.112, "c": 29.419}, "sites": [["Ti", "6c", 0, 0, 0.1233], ["Nb", "6c", 0, 0, 0.3772], ["C", "6c", 0, 0, 0.247]], "relaxed_in": "r²SCAN", "before_relaxation": {"source": "a calculated one from the Alexandria database", "space_group": "R-3m", "cell": {"a": 3.132, "c": 29.35}, "sites": [["Ti", "6c", 0, 0, 0.1237], ["Nb", "6c", 0, 0, 0.3773], ["C", "6c", 0, 0, 0.2468]]}}, "values": {"formation_energy_eV_per_atom": -0.63, "energy_above_hull_meV_per_atom": 70, "cohesive_energy_eV_per_atom": 6.87, "band_gap_eV": 0.0, "states_at_fermi_level_per_eV_per_atom": 0.54, "unenhanced_sommerfeld_coefficient_mJ_per_K2_per_mol_of_atoms": 1.28, "density_g_per_cm3": 6.17, "volume_Å3_per_atom": 13.71, "magnetic_order": "none", "dimensions_of_bonding": 3, "is_polar": false, "nearest_neighbours_Å": {"Ti–C": 2.1, "Nb–C": 2.19}, "neighbours": {"Ti": "3 C at 2.10 Å, 3 Nb at 2.95 Å and 9 Ti (6 at 3.11 and 3 at 3.12 Å)", "Nb": "3 C at 2.19 Å, 3 Ti at 2.95 Å and 9 Nb (6 at 3.11 and 3 at 3.14 Å)", "C": "3 Ti at 2.10 Å and 3 Nb at 2.19 Å [CTi₃Nb₃ octahedron, angles 87 to 96°]"}, "lowest_mixture_of_other_formulas": [{"formula": "Ti6C5", "space_group": "C2/m", "share_of_atoms": 0.611, "formation_energy_eV_per_atom": -0.984, "structure_is_from": "Alexandria"}, {"formula": "Nb", "share_of_atoms": 0.222}, {"formula": "Nb2C", "space_group": "Pnma", "share_of_atoms": 0.167, "formation_energy_eV_per_atom": -0.591, "structure_is_from": "the Materials Project"}], "energy_above_that_mixture_meV_per_atom": 70}, "notes_on_the_results": {"notes": ["Through its 3 C, Ti shares edges with 3 Nb, and corners with 6 Ti (Ti–C–Ti 96°) and 3 Nb. Through its 3 C, Nb shares edges with 3 Ti, and corners with 3 Ti and 6 Nb (Nb–C–Nb 91°).", "No lower state came from starting with parallel or opposed spins."]}, "run_times": {"relaxation_and_ground_state": ["The learned potential PET-MAD, first guess at the structure, which DFT may not use (6 atoms): 11 s on 4 vCPUs (AMD EPYC).", "r²SCAN single point, 10 runs: from 6 s (6 atoms, 432 k-points, light settings) to 17 s (12 atoms, 256 k-points, spin-polarised, light settings) on 4 vCPUs (AMD EPYC), summing to 1.7 min.", "r²SCAN single point, 2 runs (12 atoms, 216 k-points, spin-polarised, light settings): 10 to 12 s each on 16 vCPUs (AMD EPYC).", "r²SCAN relaxation (6 atoms, 432 k-points, 6 steps): 12 s on 4 vCPUs (AMD EPYC).", "r²SCAN single point with band energies (6 atoms, 675 k-points, bands at 276 k-points): 14 s on 4 vCPUs (AMD EPYC).", "Together these used 15 vCPU-minutes."]}}